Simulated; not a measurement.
{"formula": "HfSi2", "space_group": "Cmcm", "property": "plasma frequency and Fermi velocity", "method": {"name": "r²SCAN", "program": "The DFT code and BoltzTraP2 26.3.1", "known_error": "In our tests on 28 metals, its plasma frequencies missed the measured ones by 13% in the median and were mostly too high, most of all in the magnets Fe and FeSn, at 1.7 and 2.6 times the measured."}, "notes": ["BoltzTraP2 interpolated the bands from 908 irreducible k-points. The sums over the Fermi surface are at 300 K, without spin–orbit coupling. The plasma frequency is Drude's, unscreened. All electrons are taken to have one mean free path λ, which isn't calculated. Correlations that make electrons heavier are left out."], "structure": {"cell": {"a": 3.652, "b": 14.605, "c": 3.643}, "sites": [["Hf", "4c", 0, 0.1058, 0.25], ["Si", "4c", 0, 0.4469, 0.25], ["Si", "4c", 0, 0.7498, 0.25]], "relaxed_in": "r²SCAN", "starting_structure": "a measured one from the Crystallography Open Database"}, "values": {"plasma_frequency_eV": 3.93, "rms_fermi_velocity_1e5_m_per_s": 6.67, "resistivity_times_mean_free_path_1e-16_ohm_m2": 22.6, "lowest_plasma_frequency_eV": 2.67, "highest_plasma_frequency_eV": 4.67, "resistivity_times_mean_free_path_along_best_axis_1e-16_ohm_m2": 16.6, "resistivity_times_mean_free_path_along_worst_axis_1e-16_ohm_m2": 40.2}, "measured": ["Measured: plasma energy 1.5 eV (Drude parameters from optical data collated by Nava et al.)."], "ground_state": {"method": "r²SCAN", "program": "dft", "energy_above_hull_meV_per_atom": 10, "magnetic_order": "none"}, "notes_on_the_results": {"notes": ["The plasma frequency is 4.67 eV along c, 4.16 along a and 2.67 along b, with a root mean square of 3.93.", "The resistivity times λ is 16.6 × 10⁻¹⁶ Ω m² along c, 21.1 along a and 40.2 along b, with a harmonic mean of 22.6."]}, "run_times": {"this_property": ["r²SCAN single point with band energies, 3 runs (6 atoms, 448 k-points): from 7 s (bands at 152 k-points) to 14 s (bands at 320 k-points) on 4 vCPUs (AMD EPYC), summing to 32 s.", "r²SCAN single point with band energies, 2 runs (6 atoms, 448 k-points): 10 s (bands at 369 k-points) and 19 s (bands at 908 k-points) on 16 vCPUs (AMD EPYC).", "BoltzTraP2, band interpolation and Boltzmann transport, 3 runs (6 atoms, 4 bands): from 5 s (152 irreducible k-points) to 8 s (908 irreducible k-points) on 4 vCPUs (AMD EPYC), summing to 19 s.", "Together these used 11 vCPU-minutes."]}}